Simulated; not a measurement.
{"formula": "CdZnSe2", "space_group": "Cm", "property": "orbital make-up of the electronic states", "method": {"name": "r²SCAN+rVV10, with Löwdin's projections of the states", "program": "our DFT code", "known_error": "In our tests on 61 crystals, our DFT code and VASP agreed within 0.05 eV on a centre and 1 point on a share nine times in ten, but another choice of orbitals often changes a share by 10 to 60% of itself, and typically moves a centre by 0.1 eV, or by 0.3 for an early metal's d and 0.7 for a metal's p."}, "notes": ["Our DFT code projects the states on free atoms' orbitals, made orthogonal by Löwdin's method, and our own script averages over energy, so counts and shares are approximate.", "A shell's centre is the mean energy of the middle 80% of its filled states, over all its element's atoms, and its marks are the means around their 10% and 90% points. Its count includes its share of the bonds, so a formally empty shell has one too.", "In our tests against measurement (in arXiv:1505.05245 and arXiv:2007.11150), r²SCAN put the d states of Zn and Cd 1.6 to 3.2 eV too high.", "Energies are from the valence-band top, and states are counted down to −17 eV. A shell may have gaps between its marks, so its centre is a mean and needn't be a level. Weight in a distant band can pull a mark far out, and the centre too.", "The shares of the highest filled and the lowest empty state are means over any states that are degenerate with them. Those within 0.3 eV can differ, since a flatter band nearby can outweigh that state.", "These states are calculated without spin–orbit coupling, which would split Se 4p.", "The remaining notes are on the crystal's structure and ground state.", "The gap in r²SCAN+rVV10 is typically 20 to 30% too narrow, by our tests."], "caution": "Some of these results are doubtful; see the notes after them.", "structure": {"cell": {"a": 13.726, "b": 4.123, "c": 7.23, "beta": 99.62}, "sites": [["Cd", "2a", 0, 0, 0], ["Cd", "2a", 0.2438, 0, 0.7335], ["Zn", "2a", 0.4926, 0, 0.484], ["Zn", "2a", 0.7485, 0, 0.2447], ["Se", "2a", 0.1949, 0, 0.0709], ["Se", "2a", 0.4381, 0, 0.7878], ["Se", "2a", 0.6731, 0, 0.5285], ["Se", "2a", 0.9295, 0, 0.3179]], "relaxed_in": "r²SCAN+rVV10", "starting_structure": "a calculated one from the Alexandria database"}, "values": {"filled_shells": {"Cd 4d": {"electrons_per_atom": 10.0, "centre_eV": -7.98, "lower_mark_eV": -8.2, "upper_mark_eV": -7.7}, "Zn 3d": {"electrons_per_atom": 10.0, "centre_eV": -6.38, "lower_mark_eV": -6.6, "upper_mark_eV": -6.0}, "Se 4p": {"electrons_per_atom": 5.2, "centre_eV": -2.3, "lower_mark_eV": -5.1, "upper_mark_eV": -0.8}}, "shares_within_0.3_eV_of_the_valence_band_top_percent": {"Se 4p": 91, "Zn 3d": 3, "Cd 4d": 3, "the rest": 2}, "shares_within_0.3_eV_of_the_conduction_band_bottom_percent": {"Se 4p": 9, "the rest": 90}, "shares_of_the_highest_filled_state_percent": {"Se 4p": 92, "Cd 4d": 3, "Zn 3d": 3, "the rest": 1}, "shares_of_the_lowest_empty_state_percent": {"the rest": 100}}, "ground_state": {"method": "r²SCAN+rVV10", "program": "our DFT code", "energy_above_hull_meV_per_atom": 10, "magnetic_order": "none"}, "notes_on_the_results": {"notes": ["At the conduction-band bottom the band is so light that few k-points lie near it, so the shares within 0.3 eV of it may be off by 10 points.", "The rest of the states lies in shells that aren't named, such as most elements' outer s, or in no orbital, as between the atoms. At the conduction-band bottom it is so large that the named shells are a poor description. Most metals' empty p shells aren't projected on, so their neighbours' counts and shares take in part of that weight.", "The remaining notes are on the crystal's structure and ground state.", "Another structure of this formula, one built by analogy in space group I-42d, lies 5 meV per atom below the crystal."]}, "run_times": {"this_property": ["Our DFT code, r²SCAN+rVV10 single point with density of states (8 atoms, 196 k-points, 1,568-point k-mesh for the density of states): 55 s on 16 vCPUs (AMD EPYC)."]}}